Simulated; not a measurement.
{"formula": "Zr3Cu3Al2", "space_group": "P-62m", "property": "Bader charges", "method": {"name": "r²SCAN, with Bader's analysis of the density", "program": "our DFT code", "known_error": "In our tests on over 100 crystals, our DFT code's and VASP's mean charges of an element differed by 0.01 e in the median, and by about 0.3 e at most, in perchlorates, where our DFT code's match a calculation with all the electrons."}, "notes": ["A Bader charge is not an oxidation state: in a salt it's usually smaller, and in an alloy it also counts how the atoms share the space.", "Our own script averages the atoms' charges, and gives any maximum of the density on a bond between two like atoms of a non-metal or metalloid to those atoms.", "Electrons between the atoms, as in an electride, count as an atom's unless the density has a maximum there."], "values": {"mean_charges_e": {"Zr": 1.31, "Cu": -1.57, "Al": 0.4}, "mean_basin_volumes_Å3": {"Zr": 16.5, "Cu": 20.3, "Al": 13.3}}, "structure": {"cell": {"a": 6.091, "c": 4.258}, "sites": [["Zr", "3f", 0.3584, 0, 0], ["Cu", "3g", 0.7694, 0, 0.5], ["Al", "2d", "1/3", "2/3", 0.5]], "relaxed_in": "r²SCAN", "starting_structure": "a calculated one from the Alexandria database"}, "ground_state": {"method": "r²SCAN", "program": "our DFT code", "energy_above_hull_meV_per_atom": 107, "magnetic_order": "none"}, "run_times": {"this_property": ["Our DFT code, r²SCAN single point with Bader charges (8 atoms, 768 k-points): 40 s on 4 vCPUs (Intel Xeon)."]}}